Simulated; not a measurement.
{"formula": "NaAu(SO4)2", "space_group": "P2_1/c", "property": "Seebeck coefficient against doping and temperature", "of": {"carriers": "holes"}, "method": {"name": "Boltzmann equation at a constant relaxation time, on r²SCAN's bands with spin–orbit coupling", "program": "The DFT code and BoltzTraP2 26.3.1", "known_error": "In our only tests with gaps over 1 eV in r²SCAN, on three oxides and TiCoSb, whose gaps reach 2.2 eV, it fell short of all 14 measured coefficients, typically by a third. Our checks add no k-points between the lines that a note describes, so a value can occasionally be off by several times what they show, above all where many bands cross near an edge, as in a supercell."}, "notes": ["Each mass is that of one parabolic band with as many holes and the same conductivity or Seebeck coefficient.", "The values without an axis are for grains of all orientations side by side. In so low a symmetry the axes are the conductivity's principal ones, which are found anew at each doping and temperature.", "While one sign of carrier conducts, the coefficient depends on how the relaxation time changes with energy, and not on its length. The second set of values has scattering in proportion to the density of states, which in doped crystals missed measurements by more, nearly always falling short, and sometimes had the wrong sign.", "Doping only moves the Fermi level in the static crystal's bands, which is crude at 10²¹ per cm³. Phonon drag and polarons are left out, and whether the crystal can be so doped or so heated isn't calculated.", "The remaining notes are on the crystal's structure and ground state.", "In our tests on compounds of Rh, Ir, Pd, Pt or Au with oxygen or a halogen, the gap in r²SCAN was typically 30 to 50% narrower than HSE06's, which may itself be too wide."], "caution": "Some of these results are doubtful; see the notes after them.", "values": {"net_doping_per_cm3": [1e+18, 1e+19, 1e+20, 1e+21], "seebeck_coefficient_microvolt_per_K": {"300 K": [714, 516, 321, 143], "600 K": [791, 592, 394, 198], "900 K": [831, 632, 434, 237]}, "seebeck_coefficient_with_scattering_by_density_of_states_microvolt_per_K": {"300 K": [631, 433, 237, 62], "600 K": [737, 539, 341, 152], "900 K": [796, 597, 399, 207]}, "seebeck_coefficient_by_axis_microvolt_per_K": {"best conducting": {"300 K": [705, 507, 311, 129], "600 K": [773, 574, 376, 177], "900 K": [812, 614, 415, 244]}, "second": {"300 K": [734, 536, 342, 170], "600 K": [811, 613, 415, 218], "900 K": [840, 641, 443, 218]}, "third": {"300 K": [706, 508, 312, 131], "600 K": [796, 598, 400, 208], "900 K": [858, 659, 461, 267]}}, "conductivity_over_relaxation_time_1e18_per_ohm_m_s": {"300 K": [0.0044, 0.043, 0.42, 3.3], "600 K": [0.0023, 0.023, 0.23, 2.0], "900 K": [0.0016, 0.016, 0.16, 1.5]}, "conductivity_over_relaxation_time_by_axis_1e18_per_ohm_m_s": {"best conducting": {"300 K": [0.0069, 0.069, 0.67, 5.1], "600 K": [0.0032, 0.032, 0.32, 2.7], "900 K": [0.0021, 0.021, 0.21, 1.9]}, "second": {"300 K": [0.0042, 0.041, 0.4, 3.4], "600 K": [0.0026, 0.026, 0.26, 2.4], "900 K": [0.002, 0.02, 0.2, 1.9]}, "third": {"300 K": [0.002, 0.02, 0.2, 1.4], "600 K": [0.001, 0.01, 0.1, 0.89], "900 K": [0.00078, 0.0078, 0.078, 0.73]}}, "fermi_level_below_the_valence_band_top_eV": {"300 K": [-0.15, -0.09, -0.03, 0.04], "600 K": [-0.38, -0.26, -0.14, -0.01], "900 K": [-0.62, -0.44, -0.26, -0.07]}, "conductivity_mass_in_electron_masses": {"300 K": [6.5, 6.5, 6.7, 8.5], "600 K": [12, 12, 12, 14], "900 K": [17, 17, 17, 19]}, "seebeck_mass_in_electron_masses": {"300 K": [5.5, 5.5, 5.6, 5.7], "600 K": [5.0, 5.0, 5.0, 4.7], "900 K": [4.5, 4.5, 4.5, 4.4]}, "highest_power_factor_over_relaxation_time_1e10_W_per_m_K2_s": {"300 K": 7.1, "600 K": 7.9, "900 K": 8.4}, "doping_at_that_power_factor_per_cm3": {"300 K": 6e+20, "600 K": 1e+21, "900 K": 1e+21}, "seebeck_coefficient_at_that_power_factor_microvolt_per_K": {"300 K": 177, "600 K": 198, "900 K": 237}, "gap_of_these_bands_eV": 2.29}, "structure": {"cell": {"a": 4.715, "b": 8.373, "c": 9.165, "beta": 114.73}, "sites": [["Na", "2a", 0, 0, 0], ["Au", "2c", 0, 0, 0.5], ["S", "4e", 0.3968, 0.2093, 0.3868], ["O", "4e", 0.2337, 0.1097, 0.2497], ["O", "4e", 0.2467, 0.7047, 0.0602], ["O", "4e", 0.3185, 0.1233, 0.8709], ["O", "4e", 0.365, 0.1404, 0.5352]], "relaxed_in": "r²SCAN", "starting_structure": "a measured one from the Crystallography Open Database"}, "ground_state": {"method": "r²SCAN", "program": "dft", "energy_above_hull_meV_per_atom": 0, "magnetic_order": "none"}, "notes_on_the_results": {"notes": ["The holes are so heavy that they may hop rather than move in bands, which the calculation assumes.", "The bands have a gap of 2.29 eV, against a gap of 2.26 eV without spin–orbit coupling.", "Within 0.3 eV of their top, the valence bands have maxima at the zone-boundary point k = (0.5, 0, 0) (one valley), at the zone-boundary point k = (0, 0.5, 0.5) (one valley, 0.10 eV lower), at the zone-boundary point k = (0.5, 0.5, −0.5) (one valley, 0.11 eV lower), at a point near k = (0.39, 0, −0.6) (2 valleys, 0.25 eV lower) and further off at other points. Here k is in the reciprocal axes of the conventional cell. Valleys with a barrier of under 15 meV between them count as one. Where two bands cross, the interpolation can make the crossing look like a valley.", "The sums count the calculated bands' states within 1.2 eV of the band edges, with BoltzTraP2's limit on the Fermi function's argument (fd._FD_XMAX) set to 60. For the second set, our script finds the mean squared velocity at each energy in bins of 0.005 meV, on up to eight randomly shifted k-meshes.", "BoltzTraP2 interpolated the bands from 216 k-points that symmetry leaves distinct, and misses further points near the edges by about 2 meV. The crystal's lattice planes lie up to 8.4 Å apart, so each k-point near a band edge was put on a line of 16 across the zone, at right angles to those planes. As a check, the sums were repeated with lines of half as many, and with a Fourier series that is smoother from one line to the next, each time with other random shifts. That changes the given tables of Seebeck coefficients and conductivities by 5% or less, with a coefficient's size taken as at least 86 μV/K and at most 500.", "The highest power factor is sought among the dopings of 10¹⁷ to 10²¹ per cm³ that give the coefficient the carriers' own sign, and leave the Fermi level within 0.5 eV of the gap. At 600 and 900 K it is still rising at one of those limits."]}, "run_times": {"this_property": ["r²SCAN+SOC single point with band energies, 2 runs (24 atoms, 45 k-points): 36 s (bands at 46 k-points) and 37 s (bands at 50 k-points) on 16 vCPUs (AMD EPYC).", "r²SCAN+SOC single point with band energies (24 atoms, 45 k-points, bands at 166 k-points): 83 s on 16 vCPUs (Intel Xeon).", "BoltzTraP2, band interpolation and Boltzmann transport, 3 runs (24 atoms, 14 bands): from 8 s (216 irreducible k-points) to 12 s (116 irreducible k-points) on 4 vCPUs (AMD EPYC), summing to 30 s.", "BoltzTraP2, band interpolation and search for valleys (24 atoms, 14 bands, 56 irreducible k-points): 2 s on 4 vCPUs (Intel Xeon).", "Together these used 44 vCPU-minutes."]}}